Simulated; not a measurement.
{"formula": "Li2Ba2CeO5", "space_group": "C2/m", "property": "band gap", "method": {"name": "HSE06, without phonons or spin–orbit coupling, but for the values that name the coupling", "program": "dft", "known_error": "In our three tests on gaps that end in an empty f level, HSE06 without spin–orbit coupling lay 0 to 1.1 eV above the measured optical gap."}, "notes": ["Coordinates of k are in the reciprocal axes of the conventional cell."], "structure": {"cell": {"a": 11.68, "b": 3.605, "c": 8.012, "beta": 116.83}, "sites": [["Li", "4i", 0.4412, 0, 0.6779], ["Ba", "4i", 0.1744, 0, 0.7003], ["Ce", "2a", 0, 0, 0], ["O", "2d", 0, 0.5, 0.5], ["O", "4i", 0.1368, 0, 0.2962], ["O", "4i", 0.403, 0, 0.0675]], "relaxed_in": "r²SCAN", "starting_structure": "a calculated one, made by putting other elements into a structure from the Materials Project or the Crystallography Open Database and relaxing it with the learned potential PET-OMat"}, "values": {"band_gap_eV": 4.02, "gap_type": "indirect", "valence_top_at": "zone-boundary point k = (0.5, 0.5, −0.5)", "conduction_bottom_at": "zone-boundary point k = (1, 0, −0.5)", "least_direct_gap_eV": 4.09, "least_direct_gap_at": "zone-boundary point k = (0.5, 0.5, −0.5)", "band_gap_with_spin_orbit_eV": 3.96}, "ground_state": {"method": "r²SCAN", "program": "dft", "energy_above_hull_meV_per_atom": 1, "band_gap_eV": 2.4, "magnetic_order": "none"}, "notes_on_the_results": {"notes": ["The gap with spin–orbit coupling is HSE06's, less the 0.06 eV that the coupling takes from the gap in r²SCAN on this structure."]}, "run_times": {"this_property": ["HSE06 single point with band energies (10 atoms, 81 k-points, bands at 6 k-points): 46 s on 16 vCPUs (AMD EPYC).", "r²SCAN+SOC single point with band energies (10 atoms, 81 k-points, with a search for the band edges over many further k-points): 9 s on 16 vCPUs (Intel Xeon).", "Together these used 15 vCPU-minutes.", "Of these, the runs added for a study of the band edges with spin–orbit coupling (methods run: r²SCAN+SOC) used 2.4 vCPU-minutes.", "A calculation may also rest on runs that weren't added for it."]}}